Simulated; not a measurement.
{"formula": "Sr2UP3", "space_group": "C2/m", "property": "orbital make-up of the electronic states", "method": {"name": "r²SCAN+rVV10, with Löwdin's projections of the states", "program": "our DFT code", "known_error": "In our tests on 61 crystals, our DFT code and VASP agreed within 0.05 eV on a centre and 1 point on a share nine times in ten, but another choice of orbitals often changes a share by 10 to 60% of itself, and typically moves a centre by 0.1 eV, or by 0.3 for an early metal's d and 0.7 for a metal's p."}, "notes": ["Our DFT code projects the states on free atoms' orbitals, made orthogonal by Löwdin's method, and our own script averages over energy, so counts and shares are approximate.", "A shell's centre is the mean energy of the middle 80% of its filled states, over all its element's atoms, and its marks are the means around their 10% and 90% points. Its count includes its share of the bonds, so a formally empty shell has one too.", "Energies are from the valence-band top, and states are counted down to −12 eV, or −17 for U 6d and P 3p. A shell may have gaps between its marks, so its centre is a mean and needn't be a level. Weight in a distant band can pull a mark far out, and the centre too.", "In reality the 5f states of U are much changed by spin–orbit coupling and by correlation, which are left out, so their figures are only a rough guide.", "The shares of the highest filled and the lowest empty state are means over any states that are degenerate with them. Those within 0.3 eV can differ, since a flatter band nearby can outweigh that state.", "The rest of the states lies in shells that aren't named, such as most elements' outer s, or in no orbital, as between the atoms. Most metals' empty p shells aren't projected on, so their neighbours' counts and shares take in part of that weight.", "The empty d shell of Sr is projected on for the shares, and not for the counts.", "The d shells of Sr and U are wide enough to take in part of the neighbours' states, so their weight in the filled states can be too high.", "The remaining notes are on the crystal's structure and ground state.", "A partly filled 5f shell has several states in r²SCAN, and a calculation can end in one that is up to 0.1 eV per atom above the lowest, with another gap and another ranking of the magnetic orders.", "The ground state's moments on uranium are the spins alone, without the orbital moments that spin–orbit coupling brings. The real moments on uranium, and their order, may be quite different, or they may vanish.", "With spin–orbit coupling a gap in r²SCAN+rVV10 is usually too narrow, so it needn't be nearer the real one than the gap without.", "r²SCAN+rVV10 can choose the wrong magnetic order, or give one to a crystal that really has none."], "caution": "The crystal's structure or ground state is in some doubt; see the notes after the results.", "values": {"filled_shells": {"U 6d": {"electrons_per_atom": 2.8, "centre_eV": null, "lower_mark_eV": null, "upper_mark_eV": -0.9}, "U 5f": {"electrons_per_atom": 2.7, "centre_eV": -0.39, "lower_mark_eV": -1.3, "upper_mark_eV": 0.0}, "P 3p": {"electrons_per_atom": 4.2, "centre_eV": -1.2, "lower_mark_eV": -2.4, "upper_mark_eV": -0.4}}, "shares_within_0.3_eV_of_the_valence_band_top_percent": {"U 5f": 55, "P 3p": 36, "Sr 4d": 7, "U 6d": 1, "the rest": 2}, "shares_within_0.3_eV_of_the_conduction_band_bottom_percent": {"U 5f": 70, "P 3p": 12, "Sr 4d": 11, "U 6d": 5, "the rest": 3}, "shares_of_the_highest_filled_state_percent": {"U 5f": 83, "P 3p": 13, "Sr 4d": 2, "the rest": 1}, "shares_of_the_lowest_empty_state_percent": {"U 5f": 59, "Sr 4d": 16, "U 6d": 15, "P 3p": 7, "the rest": 2}}, "structure": {"cell": {"a": 7.275, "b": 12.601, "c": 7.334, "beta": 109.43}, "sites": [["Sr", "2a", 0, 0, 0], ["Sr", "2d", 0, 0.5, 0.5], ["Sr", "4g", 0, 0.3389, 0], ["U", "4h", 0, 0.1675, 0.5], ["P", "4i", 0.2122, 0, 0.7175], ["P", "8j", 0.2461, 0.1808, 0.2828]], "relaxed_in": "r²SCAN+rVV10", "starting_structure": "a calculated one from the Alexandria database"}, "ground_state": {"method": "r²SCAN+rVV10", "program": "our DFT code", "energy_above_hull_meV_per_atom": 0, "magnetic_order": "antiferromagnetic"}, "notes_on_the_results": {"notes": ["Part of U 6d lies far down, among the s bands, which pull its lower mark down to −8.8 eV, and can pull its centre too, which comes out at −2.86 eV, so neither is given as a value.", "The remaining notes are on the crystal's structure and ground state.", "At its size, the gap in r²SCAN+rVV10 is typically 20 to 40% too narrow, by our tests, and can be under half the real one."]}, "run_times": {"this_property": ["Our DFT code, r²SCAN+rVV10 single point with density of states, 2 runs (12 atoms, 4×4×4 k-mesh, 648-point k-mesh for the density of states, spin-polarised): 3.1 to 3.5 min each on 16 vCPUs (Intel Xeon).", "Of these, the runs added for the analysis of the shells (methods run: r²SCAN+rVV10) used 56 vCPU-minutes.", "Of these, the runs added for the analysis of the band edges (methods run: r²SCAN+rVV10) used 50 vCPU-minutes.", "A calculation may also rest on runs that weren't added for it."]}}